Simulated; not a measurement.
{"formula": "BiCdI", "space_group": "P2_1/m", "property": "refractive index and optical absorption", "method": {"name": "r²SCAN with spin–orbit coupling, by independent particles, with the shift that would give HSE06's gap without the coupling, and without excitons, local fields or phonons", "program": "dft", "known_error": "In our tests it missed 15 measured gaps of compounds of Tl, Pb or Bi by 0.4 eV on average, mostly too low, and eight refractive indices were 4% too high."}, "notes": ["Each transition is smeared by 0.1 eV, which limits how well an onset is placed.", "Local fields would lower the index and the absorption most for light polarised perpendicular to its layers. In our tests on four layered semiconductors, that index less the one within the layers was 0.2 to 0.6 too high, so a large birefringence may be half the real one, and a small one many times too small or of the wrong sign.", "The remaining notes are on the crystal's structure and ground state.", "The ground state's two gaps alone don't show whether spin–orbit coupling has inverted the bands.", "Without spin–orbit coupling, the gap in r²SCAN+rVV10 of a compound of Pb, Bi or Po can be far wider than the real one, as it is in PbTe and Bi₂Te₃.", "With spin–orbit coupling a gap in r²SCAN+rVV10 is usually too narrow, unless the bands are inverted, so it needn't be nearer the real one than the gap without."], "structure": {"cell": {"a": 5.231, "b": 4.407, "c": 9.543, "beta": 103.4}, "sites": [["Bi", "2e", 0.1991, 0.25, 0.0526], ["Cd", "2e", 0.0378, 0.25, 0.3138], ["I", "2e", 0.3125, 0.25, 0.6252]], "relaxed_in": "r²SCAN+rVV10", "starting_structure": "a calculated one from the Alexandria database"}, "values": {"refractive_index_at_long_wavelengths": 3.37, "electronic_permittivity": 11.4, "refractive_index_at_589_nm": 3.54, "refractive_index_at_589_nm_by_polarisation": {"along b": 2.93, "at 28° from a": 3.25, "at 14° from c": 4.31}, "birefringence_at_long_wavelengths": 0.828, "birefringence_at_589_nm": 1.381, "abbe_number": null, "onset_of_direct_absorption_at_1_per_μm_eV": 0.87, "onset_above_band_gap_eV": 0.07, "onset_of_direct_absorption_at_10_per_μm_eV": 1.29, "direct_absorption_at_589_nm_per_μm": 22, "efficiency_of_an_ideal_solar_cell_0.5_μm_thick_by_direct_absorption_percent": 24.5}, "ground_state": {"method": "r²SCAN+rVV10", "program": "dft", "energy_above_hull_meV_per_atom": 41, "magnetic_order": "none"}, "notes_on_the_results": {"notes": ["Every transition is moved up by 0.17 eV, which without the coupling would make the least direct gap 1.36 eV, as in HSE06. The coupling narrows r²SCAN's least direct gap by 0.49 eV, to 0.69 eV, which the shift makes 0.87 eV. It narrows r²SCAN's band gap by 0.34 eV, and the same change turns the 1.13 eV in HSE06 into 0.80 eV.", "Some polarisation reaches 1 per μm at 0.87 eV, and at 1.18 eV all of them do, a spread of 0.32 eV. The first polarisation lies along b and the last at 27° from a, 90° apart.", "Up to 8 eV, the mean ε₂, smoothed by 0.1 eV, has peaks of 10 at 3.0 eV and 9.7 at 4.3 eV.", "Light of 589 nm lies above the direct gap, so the index there is the real part of a complex one, which we haven't tested and which can change fast with the wavelength. The mean index doesn't rise from 656 nm to 486, where it is 3.39 and 3.24, so it has no Abbe number.", "Sunlight (AM1.5G) offers 54.8 mA/cm² above the band gap of 0.80 eV, of which a film 500 nm thick on a mirror, with no reflection at its front, absorbs 52.1 by direct transitions. With only the radiative loss of a perfect absorber with that gap, a film's efficiency would be 24.5%.", "Without the coupling, by the same functional and shift, absorption would reach 1 per μm at 1.54 eV, which is 0.41 eV above its band gap of 1.13 eV; the spread between polarisations would be 0.28 eV; at 589 nm the absorption would be 19 per μm and the index 3.95; a film's efficiency would be 22.4%."]}, "run_times": {"this_property": ["r²SCAN single point, 2 runs (6 atoms): 7 s (48 k-points) and 14 s (180 k-points) on 4 vCPUs (Intel Xeon).", "r²SCAN single point with band energies, 4 runs (6 atoms, 48 k-points): from 9 s (bands at 22 k-points) to 16 s (bands at 33 k-points) on 4 vCPUs (Intel Xeon), summing to 53 s.", "HSE06 single point with band energies (6 atoms, 80 k-points, bands at 7 k-points): 28 s on 16 vCPUs (Intel Xeon).", "r²SCAN+SOC single point with band energies (6 atoms, 48 k-points, with a search for the band edges over many further k-points): 8 s on 16 vCPUs (Intel Xeon).", "r²SCAN+SOC single point with independent-particle optics (6 atoms, 252 k-points, 2,016-point k-mesh for the optics, 178 bands): 10 min on 16 vCPUs (Intel Xeon).", "r²SCAN single point with independent-particle optics (6 atoms, 252 k-points, 2,016-point k-mesh for the optics, 89 bands): 49 s on 16 vCPUs (Intel Xeon).", "r²SCAN single point with independent-particle optics (6 atoms, 90 k-points, 45-point k-mesh for the optics, 89 bands, k·p interpolation between the k-points): 31 s on 4 vCPUs (Intel Xeon).", "Together these used 3.1 vCPU-hours."]}}